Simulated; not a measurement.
{"formula": "Lu3U2O10", "space_group": "C2/m", "property": "magnetic ordering temperature, exchange couplings and magnons", "method": {"name": "r²SCAN+U (U = 1 eV on uranium) fit to collinear orders' energies, with a classical Monte Carlo", "program": "The DFT code and UppASD 6.0.2", "known_error": "Our tests had too few crystals with such spins to give its error."}, "notes": ["These values belong to the calculated collinear order, which may well not be the real one, and another order would have others.", "The Curie–Weiss temperature is much rougher than an ordering temperature, and can have the wrong sign where couplings compete.", "With the same couplings, quantum spins S would have mean-field and Curie–Weiss temperatures (S + 1)/S times as large as these classical ones.", "With a U the couplings and magnons may still be too strong. Classical spins order too low, which can hide that in the temperature.", "The remaining notes are on the crystal's structure and ground state.", "The ground state's moments on uranium are the spins alone, without the orbital moments that spin–orbit coupling brings. The real moments on uranium, and their order, may be quite different, or they may vanish.", "In our tests on UO₂, CeO₂ and CeF₃, the gap in r²SCAN+U was about 1 to 3 eV too narrow (against the measured gaps in Chen and Kaltsoyannis, J. Phys. Chem. C 126, 11426, 2022; Lukens et al., Chemical Science, 2023; and Itoh et al., Journal of Luminescence, 2009).", "r²SCAN+U can choose the wrong magnetic order, or give one to a crystal that really has none."], "caution": "Some of these results are doubtful; see the notes after them.", "values": {"curie_temperature_K": null}, "structure": {"cell": {"a": 11.578, "b": 5.27, "c": 8.234, "beta": 133.35}, "sites": [["Lu", "2a", 0, 0, 0], ["Lu", "4i", 0.3964, 0, 0.596], ["U", "4i", 0.1987, 0, 0.795], ["O", "4h", 0, 0.2386, 0.5], ["O", "8j", 0.1031, 0.2499, 0.8942], ["O", "8j", 0.2026, 0.2547, 0.2933]], "relaxed_in": "r²SCAN+U (U = 1 eV on uranium)", "starting_structure": "a guess, made by putting other elements into another crystal's structure, and relaxing or resizing it with learned potentials"}, "ground_state": {"method": "r²SCAN+U", "program": "dft", "energy_above_hull_meV_per_atom": 18, "magnetic_order": "ferromagnetic", "kind_of_order_is_decided_in_this_method": false}, "notes_on_the_results": {"notes": ["Because of the f moments of U, none of the figures below is given as a value.", "The couplings are from the energies of collinear orders, with the relaxed crystal held. 19 runs were made, in cells of up to 30 atoms, of which 3 are left out, for moments that changed their sizes or directions. The k-meshes have 48 to 96 points.", "They are fitted to E = −Σ J e·e over pairs of unit vectors, so a positive J favours parallel spins. There are 7 couplings, out to 6.5 Å, which take in those of longer bonds. Of the couplings, 3 are too small to tell from none, and taken as none. The fit misses the energies by 6.5 meV per spin, where those energies span 130 meV per spin. So large a misfit could hide weak couplings that matter, so the results are rough. The spins are U 0.5 μB, by the orders' net moments. Spin–orbit coupling is left out, and the functional describes the f moments of U badly, so what follows may be far from the truth.", "The chief couplings in meV, each with the first atom's number of such neighbours: U–U +89.5 (1 at 3.75 Å), +7.5 (2 at 3.77 Å), −10.1 (2 at 5.27 Å), +7.1 (2 at 6.47 Å).", "All of one atom's couplings add up to: U +98.5 meV.", "Cooled in UppASD, the model ends in a spiral or canted state, 0.81 meV per spin below this order. That gain is 1.6% of the cooled state's energy. In that state the U–U pairs at 5.27 Å that are parallel in this order have a mean cosine of −0.14, and the U–U pairs at 6.47 Å that are parallel in this order have a mean cosine of −0.15. The gain is under twice what the fit misses its own energies by, so it doesn't show which state is really lower.", "In a classical Monte Carlo (UppASD) the cooled state orders at 25 K, against 387 K in mean field. That state isn't the collinear order that was calculated. In one direction its order has next to no stiffness, since its layers or chains are hardly coupled or since couplings cancel, and a lone layer or chain of such spins never quite orders. So the Monte Carlo's figure is only an estimate: the temperature at which the order spreads across the finite sample that was simulated, or across one of its layers. Whether and where the real crystal orders would depend on its anisotropy and on quantum fluctuations, which are left out. The Curie–Weiss temperature is +381 K for these classical spins.", "The remaining notes are on the crystal's structure and ground state.", "The magnetic order is undecided, since the lowest states are too close to rank with confidence."]}, "run_times": {"this_property": ["r²SCAN+U single point, 2 runs (15 atoms, 96 k-points, spin-polarised): 2.4 to 6.4 min each on 4 vCPUs (Intel Xeon).", "r²SCAN+U single point, 17 runs (30 atoms, spin-polarised): from 41 s (54 k-points) to 5.6 min (48 k-points) on 16 vCPUs, summing to 37 min.", "UppASD, classical Heisenberg Monte Carlo temperature scan with the model's ground state (2 spins and 7 couplings per cell, supercells of some thousands of spins): 64 s on 16 vCPUs (AMD EPYC).", "Together these used 11 vCPU-hours."]}}